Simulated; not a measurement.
{"formula": "Ca3Au4Ge4", "space_group": "Immm", "property": "Mössbauer parameters", "of": {"nucleus": "197Au"}, "method": {"name": "r²SCAN", "program": "dft", "known_error": "Those of linear gold(I) were 11 to 38% too small, and those of square-planar gold(III) up to 1.9 mm/s off, most of all where the measured one is near zero."}, "notes": ["Spin–orbit coupling is left out, which can move the gradients at and beside Au. In our tests it moved some heavy elements' by next to nothing, and Bi's in Bi₂Se₃ by over half.", "The line was fitted to shifts from −1.47 to +2.45 mm/s, so one outside that range may be further off."], "values": {"sites": {"Au1": {"isomer_shift_mm_per_s": null, "quadrupole_splitting_mm_per_s": -0.44, "Vzz_1e21_V_per_m2": -4.03, "asymmetry": 0.42, "Vzz_axis": "along c"}, "Au2": {"isomer_shift_mm_per_s": null, "quadrupole_splitting_mm_per_s": 4.18, "Vzz_1e21_V_per_m2": 39.4, "asymmetry": 0.03, "Vzz_axis": "along a"}}}, "structure": {"cell": {"a": 4.231, "b": 4.392, "c": 25.665}, "sites": [["Ca", "2a", 0, 0, 0], ["Ca", "4j", 0.5, 0, 0.352], ["Au", "4i", 0, 0, 0.2533], ["Au", "4j", 0.5, 0, 0.0943], ["Ge", "4i", 0, 0, 0.4527], ["Ge", "4j", 0.5, 0, 0.1917]], "relaxed_in": "r²SCAN", "starting_structure": "a calculated one from the Open Quantum Materials Database"}, "ground_state": {"method": "r²SCAN", "program": "dft", "energy_above_hull_meV_per_atom": 49, "magnetic_order": "none"}, "notes_on_the_results": {"notes": ["The parameters are for atoms at rest. Velocities are for the γ ray of 77.3 keV. The splitting has the sign of eQVzz, for the ground level's tabulated quadrupole moment Q of +547 mb (Stone, IAEA, INDC(NDS)-0833, 2021). A site's number counts its element's sites in the structure's order.", "At Au1 the isomer shift comes out as +1.99 mm/s.", "At Au2 the isomer shift comes out as +4.27 mm/s.", "By Löwdin's projections in the DFT code, Au1's d orbitals hold 9.62 electrons, and dxy + dx²−y² − (dxz + dyz)/2 − dz² is +0.03, with z along the axis of Vzz; Au2's d orbitals hold 9.60 electrons, and dxy + dx²−y² − (dxz + dyz)/2 − dz² is −0.08, with z along the axis of Vzz. These counts move charge from anions to cations, so they compare only between sites with like neighbours, and to about 0.03 electron. A positive imbalance makes Vzz more positive, but uneven p orbitals, which aren't counted, often outweigh it.", "The isomer shift is against a source in Pt, from the density at the nucleus by a straight line that is fitted to the measured shifts of 12 sites. It misses those by nearly a fifth of their range, so the shift isn't given as a value."]}, "run_times": {"this_property": ["r²SCAN single point with electric field gradients (11 atoms, 880 k-points): 48 s on 4 vCPUs (Intel Xeon).", "r²SCAN single point with electric field gradients on a coarser k-mesh as a check (11 atoms, 400 k-points): 54 s on 4 vCPUs (Intel Xeon).", "r²SCAN single point (11 atoms, 400 k-points): 1.7 min on 4 vCPUs (Intel Xeon).", "Together these used 14 vCPU-minutes."]}}